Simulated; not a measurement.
{"formula": "PtO2", "space_group": "P6_3mc", "property": "dielectric response", "method": {"name": "r²SCAN perturbation theory for the field, and r²SCAN+rVV10 finite displacements for the vibrations, at 0 K", "program": "dft", "known_error": "In our tests against measurements, in r²SCAN, electronic permittivities over 5, in transition metals' compounds, were typically 16% too high (12 crystals), and static ones under 20 in those compounds were 13% off (10, mostly measured at room temperature)."}, "notes": ["The indices and the reflectance, at normal incidence, hold well below the gap and above the vibrations, and the polarisability is by Clausius and Mossotti's relation. A single permittivity is a mean over directions, and the single index and the reflectance follow from the mean electronic permittivity. The principal indices are listed lowest first, and the birefringence is their spread.", "Tensors have x along a and y in the plane of a and b, and a Born tensor is that of the atom at its site's listed position, with a row for each direction of the field. An element's sites are numbered in the structure's order.", "The listed frequencies are harmonic, at Γ and transverse, with each degenerate set given once. Stability away from Γ wasn't calculated.", "The static permittivity is for a cell that keeps its shape, so it leaves out any part from a piezoelectric strain.", "The values leave out spin–orbit coupling.", "The remaining notes are on the crystal's structure and ground state.", "In our tests on compounds of Rh, Ir, Pd, Pt or Au with oxygen or a halogen, the gap in r²SCAN+rVV10 was typically 30 to 50% narrower than HSE06's, which may itself be too wide."], "structure": {"cell": {"a": 3.118, "c": 8.246}, "sites": [["Pt", "2b", "1/3", "2/3", 0], ["O", "2a", 0, 0, 0.1133], ["O", "2b", "1/3", "2/3", 0.387]], "relaxed_in": "r²SCAN+rVV10", "starting_structure": "a calculated one from the Materials Project"}, "values": {"static_permittivity": 9.86, "electronic_permittivity": 7.6, "ionic_permittivity": 2.26, "refractive_index": 2.76, "principal_refractive_indices": [1.892, 3.1, 3.1], "birefringence": 1.209, "reflectance_below_the_gap": 0.219, "electronic_polarisability_Å3_per_formula_unit": 5.7, "static_permittivity_tensor": [[12.9, 0, 0], [0, 12.9, 0], [0, 0, 3.72]], "electronic_permittivity_tensor": [[9.61, 0, 0], [0, 9.61, 0], [0, 0, 3.58]], "born_charges_e": [{"site": "Pt", "mean": 3.32, "tensor": [[4.5, 0, 0], [0, 4.5, 0], [0, 0, 0.96]]}, {"site": "O1", "mean": -1.69, "tensor": [[-2.3, 0, 0], [0, -2.3, 0], [0, 0, -0.48]]}, {"site": "O2", "mean": -1.63, "tensor": [[-2.2, 0, 0], [0, -2.2, 0], [0, 0, -0.48]]}], "infrared_active_frequencies_cm-1": [525, 557, 565, 580], "permittivity_that_each_adds": [0.0, 1.11, 1.11, 0.05], "other_optical_frequencies_cm-1": [36, 62, 509, 554, 573, 606], "highest_polar_longitudinal_frequency_cm-1": 651}, "measured": ["Measured on PtO2 (α, P-3m1): highest zone-centre phonon 560 cm⁻¹ (Eg, highest of Raman-active modes only, Raman scattering)."], "ground_state": {"method": "r²SCAN+rVV10", "program": "dft", "energy_above_hull_meV_per_atom": 73, "magnetic_order": "none"}, "notes_on_the_results": {"notes": ["Of the 2.26 that the ions add to the mean permittivity, 1.11 comes from the vibration at 565 cm⁻¹ (kinetic energy 93% O) and 1.11 from that at 557 cm⁻¹ (93% O). The polar vibrations' mean frequency, weighted by what each adds and taken over inverse squares, is 561 cm⁻¹.", "The lowest optical vibration's kinetic energy is 87% Pt and 13% O, and the highest one's 87% O and 13% Pt.", "The remaining notes are on the crystal's structure and ground state.", "The crystal lies 73 meV per atom above another structure of this formula, a measured one (COD 1530633) in space group Pnnm."]}, "run_times": {"this_property": ["r²SCAN+rVV10 finite-difference Γ-point phonons with their ground state (6 atoms, 324 k-points): 18 s on 16 vCPUs (Intel Xeon).", "r²SCAN DFPT permittivity and Born charges with their ground state (6 atoms, 324 k-points, further k-points of its own for the field's response): 10 s on 4 vCPUs (AMD EPYC).", "Together these used 5.5 vCPU-minutes."]}}